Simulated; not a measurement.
{"formula": "Sm3NS3", "space_group": "Pnma", "property": "effective masses", "method": {"name": "r²SCAN without spin–orbit coupling or phonons, as the bare bands' conductivity masses, averaged over each edge's carriers at 300 K", "program": "Our DFT code and BoltzTraP2 26.3.1", "known_error": "We have no test with 4f electrons in the core, and in our tests against HSE06 with spin–orbit coupling, r²SCAN's mean masses were 8% off for the electrons of 12 semiconductors and 13% off for the holes of nine, which were mostly too light."}, "notes": ["A carrier's mass is the harmonic mean over directions.", "The distance to the next band is the least at one k-point, among the states within 0.1 eV of the edge.", "Real 4f levels, which are left out, can lie within the gap, and then take the place of a band edge.", "The remaining notes are on the crystal's structure and ground state.", "Sm is calculated as trivalent, with its 4f electrons held in the core, so their moment and levels are left out. Its PAW file is pslibrary's, regenerated with an added f projector that was set by agreement with VASP.", "Sm's empty 4f level may really lie below the conduction band, and narrow the gap.", "The gap in r²SCAN is typically 20 to 30% too narrow, by our tests."], "values": {"electron_mass_mₑ": 0.55, "electron_masses_by_direction_mₑ": {"along b": 0.3, "along c": 0.86, "along a": 1.1}, "electron_density_of_states_mass_mₑ": 0.62, "effective_density_of_conduction_states_at_300_K_per_cm3": 1.2e+19, "conduction_bottom_at": "Γ", "distance_to_the_next_conduction_band_eV": 0.3, "hole_mass_mₑ": 1.5, "hole_masses_by_direction_mₑ": {"along c": 0.85, "along b": 2.4, "along a": 2.6}, "hole_density_of_states_mass_mₑ": 1.5, "effective_density_of_valence_states_at_300_K_per_cm3": 4.6e+19, "valence_top_at": "Γ", "distance_to_the_next_valence_band_eV": 0.0}, "structure": {"cell": {"a": 12.165, "b": 3.944, "c": 13.036}, "sites": [["Sm", "4c", 0.0456, 0.25, 0.1464], ["Sm", "4c", 0.0732, 0.25, 0.6298], ["Sm", "4c", 0.2154, 0.25, 0.863], ["N", "4c", 0.0396, 0.25, 0.7981], ["S", "4c", 0.0889, 0.25, 0.3959], ["S", "4c", 0.274, 0.25, 0.1935], ["S", "4c", 0.3655, 0.25, 0.4928]], "relaxed_in": "r²SCAN", "starting_structure": "a calculated one from the Materials Project"}, "ground_state": {"method": "r²SCAN", "program": "our DFT code", "energy_above_hull_meV_per_atom": 0, "magnetic_order_without_4f_moments": "none"}, "run_times": {"this_property": ["Our DFT code, r²SCAN single point with band energies, 6 runs (28 atoms, 20 k-points): from 14 s (bands at 28 k-points) to 55 s (bands at 320 k-points) on 16 vCPUs (AMD EPYC), summing to 3.6 min.", "BoltzTraP2, band interpolation and Boltzmann transport (28 atoms, 10 bands, 570 irreducible k-points): 15 s on 4 vCPUs (AMD EPYC).", "Together these used 58 vCPU-minutes."]}}